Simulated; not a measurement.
{"formula": "LaCuO2", "space_group": "R-3m", "property": "Raman spectrum", "method": {"name": "harmonic modes at Γ, from force constants, Born charges and Raman tensors by perturbation theory in r²SCAN, with Placzek's formula for a powder's areas at 532 nm and 300 K, off resonance", "program": "The DFT code, with our own scripts for the modes, their symmetries and their areas", "known_error": "In our tests on 40 insulators, half of 110 measured Raman lines were met within 1.4%, and nine in ten within 7%; the line of largest area was the one that is measured strongest in 8 of 10 crystals (whose spectra we took from memory), and no efficiency was set against a measured one."}, "notes": ["Strongest means of largest area. Widths aren't calculated, and a narrow line may stand taller.", "Only a few kinds of bond are examined in naming a mode's motion, so it may also stretch others.", "The remaining notes are on the crystal's structure and ground state.", "r²SCAN binds monovalent Cu in oxides too weakly against divalent Cu and the metal, by about 0.1 eV for each Cu atom in our test against measurement. So it makes Cu₂O unstable against CuO and Cu, though the real one is stable.", "r²SCAN puts Cu's and Ag's filled d levels too high, so such a compound's gap is typically 0.8 to 1.5 eV too narrow, and can close."], "caution": "Some of these results are doubtful; see the notes after them.", "values": {"lines_allowed_by_symmetry": 2, "strongest_line_cm-1": 302, "strongest_line_percent_of_area": 91, "strongest_line_efficiency_1e-9_per_cm_per_sr": 310, "total_efficiency_1e-9_per_cm_per_sr": 350, "lines": [{"frequency_cm-1": 302, "symmetry": "Eg", "area_percent_of_strongest": 100, "kinetic_energy_and_motion": "O 100%; turns CuO₂ groups"}, {"frequency_cm-1": 651, "symmetry": "A1g", "area_percent_of_strongest": 10, "kinetic_energy_and_motion": "O 100%; stretches Cu–O symmetrically"}], "optical_modes_by_where_symmetry_allows_them": {"Raman": "A1g + Eg", "infrared": "2A2u + 2Eu"}, "mean_electronic_permittivity": 4.57}, "structure": {"cell": {"a": 3.853, "c": 16.889}, "sites": [["La", "3a", 0, 0, 0], ["Cu", "3b", 0, 0, 0.5], ["O", "6c", 0, 0, 0.3937]], "relaxed_in": "r²SCAN", "starting_structure": "a measured one from the Crystallography Open Database"}, "measured": ["The measured highest Raman-active phonon that isn't an LO mode is 652 cm⁻¹, by Raman scattering, on a polycrystal (Garg and Rao, Crystals, 2018).", "A measured frequency includes anharmonicity, which a harmonic one leaves out, and a mode that the measurement doesn't see can lie higher."], "ground_state": {"method": "r²SCAN", "program": "dft", "energy_above_hull_meV_per_atom": 19, "magnetic_order": "none"}, "notes_on_the_results": {"notes": ["With a least direct gap of only 2.75 eV in r²SCAN, the Raman strengths are rough, and in our test a gap of 1.2 eV gave ZnO the wrong strongest line. They grow fast as a gap narrows, so any error in the gap shows in them, and a laser of 2.33 eV that is near the real gap, or above it, gives other strengths, by resonance.", "A separate calculation of its harmonic spectrum, by frozen waves, found no imaginary mode at its own wavevectors."]}, "run_times": {"this_property": ["r²SCAN DFPT Γ-point phonons, permittivity and Born charges with their ground state (4 atoms, 196 k-points, further k-points of its own for the field's response): 22 s on 4 vCPUs (AMD EPYC).", "r²SCAN DFPT Raman tensors and χ⁽²⁾ with their ground state (4 atoms, 6×6×6 k-mesh, further k-points of its own for the field's response): 21 s on 16 vCPUs (AMD EPYC).", "Together these used 7.1 vCPU-minutes."]}}